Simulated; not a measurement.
{"formula": "Pt2Te3", "space_group": "R-3m", "property": "phonon spectrum", "method": {"name": "harmonic phonons by finite displacements in r²SCAN+rVV10", "program": "The DFT code for the forces and phonopy 4.13 for the interpolation, with our own scripts for the force constants and sums", "known_error": "In our tests on crystals that r²SCAN makes metals without moments, the entropy at 298 K was typically 2% from the measured one and at worst 13% too low (13 crystals), the highest optical frequency at Γ, without any longitudinal shift, typically 4% and at worst 14% (14), and the zone's boundary wasn't tested."}, "notes": ["The force constants are from frozen waves at 4 distinct wavevectors, on a superlattice that is at least 8 Å across. The softest waves were calculated again with more k-points.", "The electrons are smeared by 0.15 eV, which weakens any anomaly that comes from the Fermi surface.", "The sums over the modes are given whether or not the crystal survives to each temperature, and leave out anharmonicity, thermal expansion and the electrons' part.", "The k-points can move a metal's low modes far: in our tests a denser mesh raised one by half in one metal, and made a large imaginary one real in another.", "An instability that the Fermi surface causes between the calculated wavevectors could be missed, as could a weak one to a uniform strain.", "The Debye temperature is that of a Debye spectrum with the same mean frequency, and can lie far from the usual one, which rests on the sound waves.", "The dispersion's lines are in the reciprocal axes of the conventional cell, and run from Γ up to the wave that doubles the primitive cell. A point with * is interpolated, which is least sure for the lowest branches, and can make a real mode imaginary. On a superlattice under 10 Å across, a low mode with * can be off by half or more, as one was in our test of HfVGe.", "Wavevectors q are in the reciprocal axes of the conventional cell.", "The values leave out spin–orbit coupling."], "caution": "Some of these results are doubtful; see the notes after them.", "values": {"has_imaginary_modes": false, "highest_frequency_cm-1": 180, "optical_frequencies_at_gamma_cm-1": [27, 27, 30, 30, 36, 39, 89, 89, 116, 118, 118, 122, 122, 146, 154, 154, 154, 157, 165, 170, 174, 175, 175, 178, 178, 178, 178], "frequencies_at_zone_boundary_cm-1": {"q = (0, 0, 3/2)": [16, 16, 17, 17, 20, 23, 33, 33, 44, 89, 89, 116, 118, 118, 122, 122, 145, 154, 154, 154, 157, 166, 171, 174, 176, 176, 178, 178, 178, 178], "q = (0, 1/2, 1)": [61, 67, 76, 77, 80, 82, 90, 98, 101, 108, 112, 113, 115, 116, 124, 130, 152, 156, 158, 160, 160, 162, 162, 169, 172, 172, 174, 176, 177, 180], "q = (1/2, 0, 1/2)": [61, 69, 73, 74, 83, 84, 88, 98, 101, 108, 111, 113, 115, 117, 124, 129, 152, 156, 158, 159, 161, 161, 162, 169, 173, 173, 174, 176, 177, 180]}, "dispersion_cm-1": {"(ζ, 0, 0)": {"ζ = 0": [0, 0, 0, 27, 27, 30, 30, 36, 39, 89, 89, 117, 118, 118, 122, 122, 146, 154, 154, 154, 157, 165, 170, 174, 175, 175, 178, 178, 178, 178], "ζ = 3/4*": [44, 47, 48, 49, 51, 54, 76, 82, 87, 89, 98, 110, 120, 122, 132, 139, 148, 149, 151, 156, 157, 166, 167, 169, 175, 175, 176, 176, 177, 178], "ζ = 3/2": [61, 67, 76, 77, 80, 82, 90, 98, 101, 108, 112, 113, 115, 116, 124, 130, 152, 156, 158, 160, 160, 162, 162, 169, 172, 172, 174, 176, 177, 180]}, "(ζ, ζ, 0)": {"ζ = 0": [0, 0, 0, 27, 27, 30, 30, 36, 39, 89, 89, 117, 118, 118, 122, 122, 146, 154, 154, 154, 157, 165, 170, 174, 175, 175, 178, 178, 178, 178], "ζ = 1/3*": [76, 82, 82, 84, 84, 101, 105, 105, 110, 110, 115, 115, 117, 118, 120, 121, 139, 150, 154, 164, 164, 165, 166, 168, 168, 170, 172, 172, 176, 176], "ζ = 1/2": [61, 67, 76, 77, 80, 82, 90, 98, 101, 108, 112, 113, 115, 116, 124, 130, 152, 156, 158, 160, 160, 162, 162, 169, 172, 172, 174, 176, 177, 180]}, "(0, 0, ζ)": {"ζ = 0": [0, 0, 0, 27, 27, 30, 30, 36, 39, 89, 89, 117, 118, 118, 122, 122, 146, 154, 154, 154, 157, 165, 170, 174, 175, 175, 178, 178, 178, 178], "ζ = 3/4*": [9, 9, 11, 23, 23, 30, 32, 32, 43, 89, 89, 116, 118, 118, 122, 122, 146, 154, 154, 154, 157, 165, 171, 174, 175, 175, 178, 178, 178, 178], "ζ = 3/2": [16, 16, 17, 17, 20, 23, 33, 33, 44, 89, 89, 116, 118, 118, 122, 122, 145, 154, 154, 154, 157, 166, 171, 174, 176, 176, 178, 178, 178, 178]}}, "density_of_states": {"bin_width_cm-1": 10, "percent_of_modes": [0, 0, 1, 2, 3, 3, 5, 5, 5, 7, 5, 7, 8, 3, 5, 9, 14, 19, 0]}, "mean_frequency_cm-1": 126, "mean_frequency_by_element_cm-1": {"Pt": 123, "Te": 128}, "debye_temperature_of_the_mean_frequency_K": 241, "widest_gap_cm-1": 0, "zero_point_energy_meV_per_atom": 23.4, "vibrational_free_energy_meV_per_atom": {"50 K": 23, "100 K": 17, "200 K": -7, "298 K": -43, "600 K": -198, "1000 K": -462}, "vibrational_entropy_J_per_K_mol_atoms": {"50 K": 5.3, "100 K": 15.5, "200 K": 30.4, "298 K": 39.8, "600 K": 56.9, "1000 K": 69.6}, "isochoric_heat_capacity_J_per_K_mol_atoms": {"50 K": 10.1, "100 K": 18.9, "200 K": 23.2, "298 K": 24.1, "600 K": 24.7, "1000 K": 24.9}, "isochoric_specific_heat_at_298_K_J_per_g_K": 0.156, "mean_on_site_force_constant_N_per_m": {"Pt": 199, "Te": 135}, "rms_displacement_along_one_axis_at_298_K_Å": {"Pt": 0.075, "Te": 0.082}, "rms_displacement_along_one_axis_at_0_K_Å": {"Pt": 0.03, "Te": 0.035}, "rms_displacement_by_axis_at_298_K_Å": {"Pt": {"c": 0.085, "perpendicular to c": 0.069}, "Te": {"c": 0.088, "perpendicular to c": 0.078}}}, "structure": {"cell": {"a": 4.012, "c": 51.652}, "sites": [["Pt", "6c", 0, 0, 0.0513], ["Pt", "6c", 0, 0, 0.1526], ["Te", "6c", 0, 0, 0.2551], ["Te", "6c", 0, 0, 0.3584], ["Te", "6c", 0, 0, 0.4625]], "relaxed_in": "r²SCAN+rVV10", "starting_structure": "a measured one from the Crystallography Open Database"}, "ground_state": {"method": "r²SCAN+rVV10", "program": "dft", "energy_above_hull_meV_per_atom": 0, "magnetic_order": "none"}, "notes_on_the_results": {"notes": ["The zone's boundary is listed only where a wave doubles the cell. The softest mode there has 58% of its kinetic energy on Pt and 42% on Te, and moves the atoms mostly perpendicular to c.", "The spectrum has no gap wider than 6 cm⁻¹.", "The displacements are rough, since they rest on long waves that slide layers, chains or molecules past one another."]}, "run_times": {"this_property": ["r²SCAN+rVV10 single point (10 atoms, 392 k-points): 47 s on 4 vCPUs (AMD EPYC).", "r²SCAN+rVV10 single point, 41 runs: from 43 s (10 atoms, 968 k-points) to 28 min (20 atoms, 484 k-points) on 16 vCPUs, summing to 2.3 h.", "phonopy, phonon spectrum and thermal properties from given force constants (10 atoms): 2 s on 4 vCPUs (AMD EPYC).", "phonopy, phonon density of states from given force constants (10 atoms): 2 s on 4 vCPUs (AMD EPYC).", "phonopy, phonon dispersion from given force constants (10 atoms): 2 s on 4 vCPUs (AMD EPYC).", "Together these used 36 vCPU-hours."]}}